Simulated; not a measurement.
{"film": "amorphous Zr₂Al₂O₇", "guest": "Sr", "method": "Plane-wave PAW DFT in our DFT code, at Γ, in fixed periodic cells with one added atom of the guest. Many starts were proposed by a learned potential, and r²SCAN found every structure here, with a cutoff of 330 eV, coarse grids and a held total spin. Energies are single points at those structures, with a free spin and the program's search for lower electronic states, in r²SCAN, r²SCAN+rVV10 and PBEsol at 570 eV, and in HSE06 and DD-PBE0 at 510 eV. (The cutoffs are smooth, and the program's warnings quote their upper ends, 10% higher.) Another method may prefer another site, spin or path than r²SCAN's. DD-PBE0 is PBE0 with 1/ε∞ of exact exchange, here 0.26. A full shell with a wide gap was tested for a magnetic state only in r²SCAN. There is no spin–orbit coupling, and no thermal or zero-point term. A cell's highest filled and lowest empty Kohn–Sham levels are given where they lie at the guest, shifted for its images, which can put them outside the gap.", "cells": "The film is modelled by 6 periodic cells, with no surface, which were chosen from 8 for a low energy and a wide gap. First the learned potential PET-MAD-S 1.6 quenched them from the melt at a median rate of about 60 K/ps, with springs to keep hot anions from pairing. r²SCAN, in an earlier build of our DFT code, then aged each by keeping whichever of over 100 local disturbances lowered it, and r²SCAN+rVV10 relaxed it to zero stress. This record uses 2 of them.", "check_against_measurements": "We found no measured energy of solution or charge level to check these against. Ten ions' bonds in silica, two silicate glasses and As₂Se₃ were a mean of 3.7% from those in X-ray absorption, and mostly too long, which missed our mark of 3%. The measured ions have compensating charges nearby, which these lack, and six are in a glass of another composition.", "known_errors": "Cells scatter by a median 0.14 eV, and in 10 trials another seed's first search moved the stablest energy by a mean of 0.15 eV (each about 6% of a typical one), and at worst by 0.65 eV. In cells four times as large, 9 energies at charge +1 moved by a mean of 0.02 eV (about 1%), 16 at +2 by 0.10 eV (2%), and 10 at higher charges by 0.25 eV (5%), and at worst by 0.53 eV. About a tenth of charged sites have a potential that is centred away from the guest, and can be further off. VASP's r²SCAN, at the same structures, differed from 21 energies of solution by a mean of 0.04 eV (1.5%). A search twice as hard found a site over 0.1 eV lower for 16 of 81 charges, and ended that much higher for 3. Real films have rarer and deeper sites, and other defects, than a few small cells do, and their density may differ.", "film_alone": {"atoms_in_a_cell": {"Al": 20, "O": 70, "Zr": 20}, "density_g_per_cm3": 4.74, "r²SCAN_permittivity_at_Γ_as_a_median_of_three_cells": {"static": 15.85, "optical": 3.91}, "gap_at_Γ_eV": {"r²SCAN": 4.27, "r²SCAN+rVV10": 4.26, "PBEsol": 3.74, "HSE06": 5.4, "DD-PBE0": 6.26}}, "definitions": "An energy of solution is that of moving one atom from its own crystal (fcc Sr, relaxed in each semilocal method on a dense mesh), or from the vacuum, to the lowest site found in a cell. Any electrons go to or from the middle of that method's gap. A real contact sets another Fermi level, and each eV higher adds the charge × 1 eV, so a negative energy needn't mean that the metal dissolves. A charge is the whole cell's, and needn't be the guest's oxidation state. Its images are corrected by Kumagai and Oba's scheme. Charges from 0 to +2 were tried. A learned potential relaxed over 100 starts in a cell, in its voids and its bonds, and at each charge r²SCAN relaxed the lowest few and some others. In cell 1 r²SCAN also started from low sites found there for Ca, Ru and Au. In cell 2 r²SCAN also started from low sites found there for Sn, Ag and Mo. The guest replaces no atom, so a slow reaction with the film could end lower. A charge has values only if r²SCAN leaves no loose electron, hole or spin in the film in at least half of the cells, though the film's own bonds may take up or give a pair of electrons. A level under 0 or over the gap lies in a band. Two of the film's atoms count as bonded up to 0.33 Å over their covalent radii's sum, unless both are Si, Ge, B or P and they share two or more N, O or C neighbours. A bond is listed as broken or made only if their distance also changes by over 0.5 Å, and a metal's contacts with metals, Si or Ge aren't listed.", "stablest_charge_at_mid-gap": {"r²SCAN": "+2", "r²SCAN+rVV10": "+2", "PBEsol": "+2", "HSE06": "+2", "DD-PBE0": "+2"}, "its_mean_energy_of_solution_eV": {"from_its_crystal": {"r²SCAN": -4.08, "r²SCAN+rVV10": -4.39, "PBEsol": -4.26}, "from_the_free_atom": {"r²SCAN": -5.91, "r²SCAN+rVV10": -6.36, "PBEsol": -6.07, "HSE06": -5.92, "DD-PBE0": -6.0}}, "methods_agree_on": {"the_sign_from_its_crystal": true, "the_sign_from_the_free_atom": true}, "by_charge": {"+2": {"mean_from_its_crystal_eV": {"r²SCAN": -4.08, "r²SCAN+rVV10": -4.39, "PBEsol": -4.26}, "mean_from_the_free_atom_eV": {"r²SCAN": -5.91, "r²SCAN+rVV10": -6.36, "PBEsol": -6.07, "HSE06": -5.92, "DD-PBE0": -6.0}, "r²SCAN_lowest_sites": {"cell 1": {"from_its_crystal_eV": -4.45, "the_same_in_VASP_6.6.1_eV": -4.5, "charge_correction_in_that_eV": 0.2, "film's_bonds_changed": {"broken": {"Al–O": 17, "Zr–O": 23}, "made": {"Al–O": 24, "Zr–O": 25}}, "neighbours_Å": "O 2.40, O 2.44, O 2.63, O 2.68, O 2.69, O 2.73, O 2.85, O 2.89, O 3.16", "guest's_Bader_charge_e": 1.64, "cell's_moment_μB": 0, "atoms_within_3.6_Å_of_the_guest_xyz": "O -1.27 1.69 -1.13; O 1.44 0.57 1.89; O -1.56 -1.09 -1.82; O 1.84 1.50 -1.23; O -2.67 -0.06 0.33; O -0.77 -2.62 0.01; O -0.68 -0.84 2.63; O 2.74 -0.92 -0.14; Al 3.01 0.85 -0.05; Al -2.63 0.60 -1.61; O -1.59 1.73 2.11; O 0.41 3.21 0.73; Al 1.34 2.39 2.05; O 1.29 -2.52 2.01; Zr -2.80 -2.08 -0.39; Al -0.60 2.14 -2.73; O 0.51 0.89 -3.38"}, "cell 2": {"from_its_crystal_eV": -3.72, "charge_correction_in_that_eV": 0.42, "film's_bonds_changed": {"broken": {"Al–O": 3, "Zr–O": 4}, "made": {"Al–O": 5, "Zr–O": 4}}, "neighbours_Å": "O 2.38, O 2.47, O 2.55, O 2.56, O 2.61, O 2.73, O 2.77, O 3.01, O 3.02", "guest's_Bader_charge_e": 1.62, "cell's_moment_μB": 0, "atoms_within_3.6_Å_of_the_guest_xyz": "O -1.43 1.48 1.20; O -0.60 -2.28 -0.74; O -0.17 2.22 -1.24; O 1.80 -0.24 1.81; O -0.89 -1.03 2.23; O -2.65 -0.64 -0.13; O 2.37 1.44 -0.17; O -0.73 0.13 -2.91; O 1.73 -0.39 -2.45; Al -0.96 2.97 0.37; Zr 0.39 -1.93 -2.53; O 0.87 3.11 0.77; Zr -2.64 0.27 2.03; Al 1.62 2.93 -0.94; Al 3.11 -1.19 1.14; Al 0.81 1.04 -3.28; Zr 2.38 1.90 1.89"}}}}, "charges_with_no_value": {"0": "In r²SCAN an electron lies in the film, away from the guest, in most or all of the cells.", "+1": "In r²SCAN an electron lies in the film, away from the guest, in most or all of the cells."}, "run_times": ["relaxations with a learned potential, and not DFT, 12 runs (111 atoms): 5 to 21 s each on one shared H100.", "relaxations at each charge, in r²SCAN at the searches' cutoff, in our DFT code, 2 runs (111 atoms): 39 to 43 s each on one H100.", "relaxations at each charge, in r²SCAN at the searches' cutoff, in our DFT code, 4 runs (111 atoms): 2 to 269 s each on 4 vCPUs (AMD EPYC 9755).", "relaxations of the film with the guest taken out, in r²SCAN at the searches' cutoff, in our DFT code, 3 runs (110 atoms): 56 to 610 s each on 4 vCPUs (AMD EPYC 9755).", "single points in r²SCAN, with the search for lower states, in our DFT code, 3 runs (110 atoms): 71 to 90 s each on 8 vCPUs (AMD EPYC 9755).", "single points in r²SCAN, then r²SCAN+rVV10, then PBEsol, with the search for lower states, in our DFT code, 4 runs (110 to 111 atoms): 90 to 157 s each on 8 vCPUs (AMD EPYC, AMD EPYC 9755).", "single points in HSE06, then DD-PBE0, with the search for lower states, in our DFT code, 2 runs (110 atoms): 14 to 20 s each on one H200.", "single points in HSE06, then DD-PBE0, with the search for lower states, in our DFT code, 2 runs (111 atoms): 21 to 24 s each on one H100.", "the free atom in r²SCAN, in our DFT code (1 atoms): 42 s on 8 vCPUs (AMD EPYC).", "the free atom in r²SCAN+rVV10, in our DFT code (1 atoms): 44 s on 8 vCPUs (AMD EPYC).", "the free atom in PBEsol, in our DFT code (1 atoms): 8 s on 8 vCPUs (AMD EPYC).", "the free atom in HSE06, in our DFT code (1 atoms): 36 s on 8 vCPUs (AMD EPYC).", "the free atom in DD-PBE0, in our DFT code (1 atoms): 62 s on 8 vCPUs (AMD EPYC 9755).", "the guest's own crystal, relaxed in r²SCAN, in our DFT code (1 atoms): 41 s on 8 vCPUs (AMD EPYC).", "the guest's own crystal, relaxed in r²SCAN+rVV10, in our DFT code (1 atoms): 44 s on 8 vCPUs (AMD EPYC).", "the guest's own crystal, relaxed in PBEsol, in our DFT code (1 atoms): 12 s on 8 vCPUs (AMD EPYC)."]}